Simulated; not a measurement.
{"formula": "BaAu2P", "space_group": "I-4m2", "property": "Mössbauer parameters", "of": {"nucleus": "197Au"}, "method": {"name": "r²SCAN+rVV10", "program": "dft", "known_error": "Those of linear gold(I) were 11 to 38% too small, and those of square-planar gold(III) up to 1.9 mm/s off, most of all where the measured one is near zero."}, "notes": ["Spin–orbit coupling is left out, which can move the gradients at and beside Au. In our tests it moved some heavy elements' by next to nothing, and Bi's in Bi₂Se₃ by over half.", "The line was fitted to shifts from −1.47 to +2.45 mm/s, so one outside that range may be further off."], "values": {"sites": {"Au": {"isomer_shift_mm_per_s": null, "quadrupole_splitting_mm_per_s": 5.2, "Vzz_1e21_V_per_m2": 45.8, "asymmetry": 0.66, "Vzz_axis": "at right angles to c"}}}, "structure": {"cell": {"a": 4.431, "c": 9.879}, "sites": [["Ba", "2a", 0, 0, 0], ["Au", "4e", 0, 0, 0.3515], ["P", "2c", 0, 0.5, 0.25]], "relaxed_in": "r²SCAN+rVV10", "starting_structure": "a calculated one from the Alexandria database"}, "ground_state": {"method": "r²SCAN+rVV10", "program": "dft", "energy_above_hull_meV_per_atom": 33, "magnetic_order": "none"}, "notes_on_the_results": {"notes": ["The parameters are for atoms at rest. Velocities are for the γ ray of 77.3 keV. The splitting has the sign of eQVzz, for the ground level's tabulated quadrupole moment Q of +547 mb (Stone, IAEA, INDC(NDS)-0833, 2021).", "At Au the isomer shift comes out as +3.82 mm/s.", "By Löwdin's projections in the DFT code, Au's d orbitals hold 9.63 electrons, and dxy + dx²−y² − (dxz + dyz)/2 − dz² is −0.08, with z along the axis of Vzz. These counts move charge from anions to cations, so they compare only between sites with like neighbours, and to about 0.03 electron. A positive imbalance makes Vzz more positive, but uneven p orbitals, which aren't counted, often outweigh it.", "The isomer shift is against a source in Pt, from the density at the nucleus by a straight line that is fitted to the measured shifts of 12 sites. It misses those by nearly a fifth of their range, so the shift isn't given as a value."]}, "run_times": {"this_property": ["r²SCAN+rVV10 single point with electric field gradients (4 atoms, 10,800 k-points): 4.0 min on 4 vCPUs (Intel Xeon).", "r²SCAN+rVV10 single point with electric field gradients on a coarser k-mesh as a check (4 atoms, 4,500 k-points): 22 s on 4 vCPUs (Intel Xeon).", "r²SCAN+rVV10 single point (4 atoms, 2,304 k-points): 32 s on 4 vCPUs (AMD EPYC).", "Together these used 20 vCPU-minutes."]}}